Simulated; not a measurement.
{"material": "amorphous Mg₀.₆Lu₀.₄O₁.₂ on 4H-SiC", "family": "amorphous insulators on GaN and silicon carbide", "design": {"channel": "4H-SiC", "host": "Mg", "guest": "Lu", "share": 0.4, "nitrogen": 0}, "what": "one cell of amorphous Mg₀.₆Lu₀.₄O₁.₂", "formula": "Lu20Mg30O60", "method": "Quenched from the melt with the learned potential PET-MAD, which also gave the vibrations, and relaxed with its cell in r²SCAN (our DFT code). The gap with vibrations is from one snapshot, so its difference from the gap at rest is noisy. A gap is at Γ. It passes over one filled level for every 20 anions, and up to as many empty ones that are spread over fewer than ten atoms. The optical permittivity is from r²SCAN in VASP.", "check_against_measurements": {"summary": "Barriers for holes were compared with 18 photoemission values from three groups, mostly of simple oxides on GaN. A change of insulator within one group's values was 0.63 eV off, against 1.03 eV for predicting no change, but among the metal oxides alone it was hardly better than predicting no change. Barriers for electrons failed the same check (1.6 eV off, no better than no change), and oxynitrides, the interface's own dipole and the other properties are unchecked.", "properties": {"barrier for holes": {"bar": "missed, with an error in a change of 0.63 eV, where 0.5 was allowed and predicting no change gives 1.03", "least_change_taken_as_resolved": "0.65 eV"}}, "failed": {"barrier for electrons": "an error in a change of 1.63 eV, against a bar of 0.50 and 1.60 for predicting no change"}}, "known_limit": "Against 12 measured cases on GaN and SiC, ten of this method's conduction edges were within about 0.8 eV, as often high as low. MgO's was about 3 eV too low, and that of an oxide of Al and Ti 1.5 eV too high. So a change in the barrier for electrons between insulators was no better than predicting none.", "caveats": ["By our own rule, a cell is partly crystallised if its cations' strongest Bragg peak is over half a perfect crystal's. Glassy ones have 0.15 to 0.4 of it, and some lie between.", "The hybrid's gaps of these glasses can miss those of real films by about 2 eV either way. Silica's is 9.9 eV against a measured 8.9 (Afanas'ev and Stesmans, 2000), and MgO's barriers on GaN are 2.3 eV for holes and 0.1 for electrons, against a measured 1.2 and 2.8 (Supardan and colleagues, 2019)."], "quench_ps": 14.7, "partly_crystallised": false, "density_g_cm3": 6.256, "optical_permittivity_zz": 3.321, "gap_ev": {"r2scan": 3.641, "hse06": 4.723, "dielectric_dependent_pbe0": 5.935, "dielectric_dependent_pbe0_with_vibrations": 5.799}, "cations": {"Lu": {"anions_around": 5.95, "median_bond_angstrom": 2.231}, "Mg": {"anions_around": 4.7, "median_bond_angstrom": 2.023}}, "largest_force_left_ev_angstrom": 0.053, "structure_from_learned_potential": {"lattice_angstrom": [[11.082, 0.0, 0.0], [0.0, 11.082, 0.0], [0.0, 0.0, 11.082]], "sites_fractional": [["Mg", 0.8559, 0.9094, 0.6133], ["O", 0.8577, 0.847, 0.7836], ["Mg", 0.8393, 0.747, 0.9744], ["Mg", 0.7836, 0.1642, 0.2451], ["Lu", 0.4013, 0.2745, 0.7781], ["Mg", 0.1921, 0.7697, 0.56], ["O", 0.9326, 0.0948, 0.1515], ["Lu", 0.8791, 0.5265, 0.2152], ["Lu", 0.0687, 0.9869, 0.427], ["O", 0.5365, 0.7954, 0.4599], ["Lu", 0.7029, 0.4114, 0.6887], ["O", 0.2337, 0.7937, 0.1036], ["Mg", 0.1821, 0.2744, 0.558], ["Lu", 0.6644, 0.6381, 0.4836], ["Lu", 0.5916, 0.9828, 0.3951], ["Lu", 0.9835, 0.7127, 0.7232], ["O", 0.5156, 0.5137, 0.0382], ["Mg", 0.0866, 0.0074, 0.0942], ["Lu", 0.5053, 0.2641, 0.4721], ["O", 0.4127, 0.0141, 0.3128], ["O", 0.4278, 0.4665, 0.7948], ["O", 0.4887, 0.9436, 0.0674], ["O", 0.3138, 0.0981, 0.8221], ["Mg", 0.4428, 0.8223, 0.6164], ["O", 0.2309, 0.7469, 0.3843], ["O", 0.3797, 0.5446, 0.4152], ["Lu", 0.4226, 0.5138, 0.6068], ["O", 0.4321, 0.3007, 0.3012], ["O", 0.604, 0.5971, 0.6649], ["O", 0.3017, 0.4816, 0.1551], ["O", 0.2815, 0.081, 0.0744], ["O", 0.848, 0.303, 0.605], ["O", 0.9687, 0.8347, 0.3336], ["Mg", 0.6301, 0.6228, 0.1337], ["Mg", 0.7196, 0.3851, 0.3645], ["Mg", 0.6466, 0.0375, 0.0763], ["O", 0.0301, 0.8745, 0.5879], ["Mg", 0.5532, 0.5691, 0.8726], ["O", 0.6061, 0.435, 0.5001], ["O", 0.2057, 0.1502, 0.4178], ["Lu", 0.0299, 0.2429, 0.3085], ["O", 0.6654, 0.4692, 0.2191], ["Mg", 0.378, 0.4053, 0.0004], ["O", 0.9306, 0.1066, 0.4021], ["Mg", 0.3359, 0.9331, 0.1637], ["Mg", 0.8899, 0.9813, 0.9073], ["Mg", 0.1079, 0.7404, 0.9733], ["O", 0.1504, 0.7959, 0.7988], ["Mg", 0.9292, 0.7112, 0.4474], ["O", 0.7366, 0.0185, 0.5581], ["Lu", 0.8534, 0.8903, 0.1865], ["O", 0.4859, 0.6726, 0.2217], ["O", 0.2491, 0.3303, 0.9064], ["Lu", 0.3596, 0.6545, 0.0726], ["O", 0.9883, 0.8564, 0.0454], ["O", 0.0685, 0.5884, 0.2381], ["Mg", 0.4045, 0.7185, 0.3671], ["O", 0.2836, 0.922, 0.5918], ["O", 0.3584, 0.3205, 0.5909], ["O", 0.9499, 0.4332, 0.0623], ["O", 0.4873, 0.2636, 0.9692], ["O", 0.8605, 0.5426, 0.7067], ["O", 0.7953, 0.694, 0.1496], ["Lu", 0.185, 0.5513, 0.3882], ["O", 0.9707, 0.6379, 0.9025], ["O", 0.8262, 0.1397, 0.8461], ["O", 0.973, 0.3418, 0.8526], ["Mg", 0.9495, 0.2135, 0.7368], ["O", 0.4389, 0.7172, 0.9052], ["Lu", 0.1698, 0.9945, 0.7392], ["Mg", 0.7119, 0.729, 0.7299], ["Mg", 0.3337, 0.034, 0.4706], ["Mg", 0.6634, 0.2174, 0.89], ["O", 0.8665, 0.3298, 0.2831], ["O", 0.2172, 0.5913, 0.9412], ["Lu", 0.607, 0.0502, 0.6934], ["Mg", 0.4264, 0.0828, 0.9672], ["O", 0.0952, 0.3809, 0.4254], ["Lu", 0.2982, 0.1782, 0.2431], ["O", 0.1297, 0.421, 0.6579], ["Lu", 0.9667, 0.4565, 0.561], ["O", 0.3331, 0.6815, 0.6387], ["O", 0.1403, 0.271, 0.1541], ["O", 0.7538, 0.9098, 0.0096], ["Lu", 0.5774, 0.8526, 0.9201], ["Mg", 0.8053, 0.168, 0.502], ["O", 0.6747, 0.2078, 0.3901], ["Lu", 0.9148, 0.2363, 0.0112], ["O", 0.5907, 0.2481, 0.7099], ["O", 0.0628, 0.6333, 0.5366], ["Mg", 0.1984, 0.1744, 0.9527], ["O", 0.6882, 0.6828, 0.9046], ["O", 0.0856, 0.1405, 0.6472], ["Mg", 0.8681, 0.4888, 0.8954], ["O", 0.7976, 0.7497, 0.5639], ["Mg", 0.4498, 0.4755, 0.2608], ["O", 0.0548, 0.0779, 0.9229], ["O", 0.8328, 0.5535, 0.4147], ["O", 0.1591, 0.9724, 0.255], ["Mg", 0.6247, 0.3697, 0.0637], ["Mg", 0.1293, 0.452, 0.1226], ["Lu", 0.1255, 0.4511, 0.839], ["O", 0.5853, 0.0541, 0.8864], ["O", 0.5776, 0.86, 0.7226], ["O", 0.7044, 0.0002, 0.2442], ["Mg", 0.2964, 0.6884, 0.8106], ["O", 0.4895, 0.076, 0.5403], ["O", 0.72, 0.2122, 0.0738], ["O", 0.7062, 0.4048, 0.8875], ["Mg", 0.1233, 0.7867, 0.2448]]}, "structure_after_r2scan": {"lattice_angstrom": [[11.003, -0.253, -0.261], [-0.253, 10.987, 0.049], [-0.261, 0.049, 11.404]], "sites_fractional": [["Mg", 0.8651, 0.9179, 0.6049], ["O", 0.8647, 0.86, 0.7718], ["Mg", 0.8395, 0.7466, 0.9814], ["Mg", 0.7787, 0.1654, 0.2441], ["Lu", 0.4027, 0.2725, 0.7773], ["Mg", 0.1925, 0.7694, 0.5573], ["O", 0.9324, 0.0904, 0.1743], ["Lu", 0.8785, 0.5283, 0.2177], ["Lu", 0.0726, 0.977, 0.4157], ["O", 0.5358, 0.7959, 0.4593], ["Lu", 0.7062, 0.416, 0.6873], ["O", 0.2452, 0.7831, 0.1117], ["Mg", 0.1801, 0.2727, 0.5648], ["Lu", 0.6609, 0.6372, 0.4817], ["Lu", 0.5964, 0.991, 0.3946], ["Lu", 0.9781, 0.7161, 0.7294], ["O", 0.5225, 0.5155, 0.0325], ["Mg", 0.0778, 0.0119, 0.1011], ["Lu", 0.5034, 0.2653, 0.4779], ["O", 0.4136, 0.0163, 0.3082], ["O", 0.4226, 0.4672, 0.7938], ["O", 0.4892, 0.9409, 0.0606], ["O", 0.3084, 0.0912, 0.8216], ["Mg", 0.4458, 0.8292, 0.608], ["O", 0.2285, 0.7556, 0.387], ["O", 0.3688, 0.546, 0.4208], ["Lu", 0.4158, 0.5177, 0.613], ["O", 0.4204, 0.2979, 0.3114], ["O", 0.6044, 0.5961, 0.6576], ["O", 0.3047, 0.4706, 0.1388], ["O", 0.2792, 0.0843, 0.0696], ["O", 0.8441, 0.3045, 0.6042], ["O", 0.9658, 0.8268, 0.3316], ["Mg", 0.6267, 0.6119, 0.148], ["Mg", 0.7217, 0.3843, 0.3641], ["Mg", 0.65, 0.0375, 0.071], ["O", 0.0372, 0.8757, 0.5805], ["Mg", 0.5574, 0.5692, 0.8729], ["O", 0.6125, 0.4349, 0.4948], ["O", 0.2051, 0.147, 0.4219], ["Lu", 0.0298, 0.24, 0.3225], ["O", 0.6792, 0.4568, 0.2105], ["Mg", 0.3838, 0.3947, 0.0021], ["O", 0.9372, 0.0999, 0.4181], ["Mg", 0.3421, 0.9341, 0.1565], ["Mg", 0.8725, 0.9946, 0.8886], ["Mg", 0.1108, 0.7433, 0.9768], ["O", 0.1518, 0.8039, 0.8017], ["Mg", 0.9277, 0.7135, 0.4549], ["O", 0.7355, 0.0141, 0.5495], ["Lu", 0.8506, 0.8913, 0.1878], ["O", 0.485, 0.6534, 0.2325], ["O", 0.2512, 0.3185, 0.9052], ["Lu", 0.3649, 0.649, 0.067], ["O", 0.001, 0.8433, 0.0741], ["O", 0.0759, 0.5842, 0.242], ["Mg", 0.4009, 0.7206, 0.3616], ["O", 0.2876, 0.925, 0.5846], ["O", 0.3587, 0.3192, 0.5929], ["O", 0.9478, 0.4428, 0.068], ["O", 0.4947, 0.2628, 0.9668], ["O", 0.8747, 0.5359, 0.7093], ["O", 0.7899, 0.6923, 0.1477], ["Lu", 0.1753, 0.5592, 0.4011], ["O", 0.9636, 0.6504, 0.9058], ["O", 0.7986, 0.1263, 0.7963], ["O", 0.9714, 0.3358, 0.8678], ["Mg", 0.9432, 0.2169, 0.7404], ["O", 0.4392, 0.7164, 0.9059], ["Lu", 0.1753, 0.9868, 0.717], ["Mg", 0.7067, 0.7437, 0.7232], ["Mg", 0.3388, 0.0316, 0.4614], ["Mg", 0.6678, 0.2215, 0.8858], ["O", 0.8694, 0.3273, 0.2873], ["O", 0.213, 0.5951, 0.9353], ["Lu", 0.6268, 0.0588, 0.6949], ["Mg", 0.4258, 0.0815, 0.9645], ["O", 0.0928, 0.3811, 0.4384], ["Lu", 0.2873, 0.169, 0.2419], ["O", 0.1321, 0.4189, 0.6647], ["Lu", 0.9683, 0.4561, 0.5654], ["O", 0.331, 0.6853, 0.6419], ["O", 0.1205, 0.2715, 0.1625], ["O", 0.7619, 0.916, 0.0058], ["Lu", 0.5778, 0.8553, 0.9124], ["Mg", 0.809, 0.1675, 0.4997], ["O", 0.6722, 0.2036, 0.3876], ["Lu", 0.9369, 0.2441, 0.0413], ["O", 0.585, 0.2547, 0.7088], ["O", 0.063, 0.6347, 0.5399], ["Mg", 0.1923, 0.1568, 0.9338], ["O", 0.6906, 0.6947, 0.889], ["O", 0.084, 0.1462, 0.6664], ["Mg", 0.875, 0.4878, 0.9004], ["O", 0.8012, 0.7485, 0.5668], ["Mg", 0.4262, 0.4714, 0.2728], ["O", 0.0265, 0.0905, 0.9458], ["O", 0.8317, 0.5548, 0.4128], ["O", 0.1651, 0.9771, 0.2514], ["Mg", 0.6337, 0.3707, 0.0556], ["Mg", 0.1275, 0.455, 0.1303], ["Lu", 0.1321, 0.4414, 0.841], ["O", 0.5809, 0.0562, 0.8825], ["O", 0.5775, 0.8667, 0.7208], ["O", 0.6998, 0.9972, 0.2399], ["Mg", 0.294, 0.6946, 0.8088], ["O", 0.4958, 0.0758, 0.5373], ["O", 0.7342, 0.2115, 0.0642], ["O", 0.7064, 0.4112, 0.8823], ["Mg", 0.1195, 0.7855, 0.2339]]}, "run_times": ["r²SCAN and HSE06 on the channel's crystal in our DFT code (8 atoms): 8 s on 16 vCPUs (Intel Xeon).", "melt, quench and vibrations of the glass with PET-MAD, 6 runs (110 atoms): 1,781 to 2,614 s each on 4 vCPUs (AMD EPYC).", "r²SCAN relaxation of the glass in our DFT code, 6 runs (110 atoms): 195 to 637 s each on 16 vCPUs (Intel Xeon).", "levels of the glass in our DFT code, once with HSE06 and twice with dielectric-dependent PBE0, 6 runs (110 atoms): 426 to 888 s each on 16 vCPUs (AMD EPYC, Intel Xeon).", "melt and quench of the insulator on the channel with PET-MAD, 10 runs (290 atoms): 672 to 1,357 s each on 16 vCPUs (AMD EPYC, Intel Xeon).", "r²SCAN relaxation of the stack in our DFT code, 10 runs (386 atoms): 282 to 606 s each on 16 vCPUs (Intel Xeon)."]}